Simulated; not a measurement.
{"formula": "RbMnCl3", "space_group": "P6_3/mmc", "property": "relaxed structure and formation energy", "method": {"name": "r²SCAN+U+rVV10 (U = 1.7 eV on Mn)", "program": "dft", "known_error": "On oxides and halides with a U in our tests, it missed measured formation enthalpies by 0.03 eV per atom and volumes by 2% on average. Its competing phases and elements may have used any of our builds. Put on one zero, their energies agreed within 0.13 meV per atom in nine of ten, but about one magnetic run in fifty ended in another state."}, "notes": ["A learned potential took the relaxation's first steps, and DFT finished it. No distortion of lower symmetry was looked for, except any that an order of spins or orbitals brings, so the crystal may be unstable against one.", "The hull is built from a list of measured and predicted phases of these elements, in the same method. Most of those were relaxed by a learned potential and then loosely by DFT, which in a few left the potential's cell as it was.", "The energies of the metals with a U, and of O₂, F₂ and Cl₂, each have a shift that is fitted to measured formation enthalpies.", "A label such as Rb1 counts that element's sites, in the structure's order.", "The formation energy is relative to bcc Rb, Mn's fitted energy and Cl₂'s fitted energy.", "The relaxed crystal is itself among the listed phases, one from the Materials Project.", "In our tests on five chlorides and bromides, the gap in r²SCAN with a U was up to 1.5 eV too narrow.", "r²SCAN+U+rVV10 can choose the wrong magnetic order, or give one to a crystal that really has none."], "caution": "Some of these results are doubtful; see the notes after them.", "values": {"formation_energy_eV_per_atom": -1.933, "energy_above_hull_meV_per_atom": 0, "band_gap_eV": 4.67, "gap_is_direct": true, "least_direct_gap_eV": 4.67, "density_g_per_cm3": 3.16, "volume_Å3_per_atom": 25.93, "magnetic_order": "antiferromagnetic", "kind_of_order_is_decided_in_this_method": true, "net_moment_μB_per_formula_unit": 0.0, "dimensions_of_bonding": 3, "is_polar": false, "nearest_neighbours_Å": {"Mn–Cl": 2.5, "Rb–Cl": 3.56}, "neighbours": {"Rb1": "12 Cl (6 at 3.56 and 6 at 3.61 Å) [RbCl₁₂ anticuboctahedron]", "Rb2": "12 Cl (6 at 3.56, 3 at 3.59 and 3 at 3.63 Å) [RbCl₁₂ cuboctahedron]", "Mn1": "6 Cl at 2.51 Å [MnCl₆ octahedron]", "Mn2": "6 Cl (3 at 2.50 and 3 at 2.55 Å) [MnCl₆ octahedron]", "Cl1": "2 Mn at 2.55 Å (76° apart) and 4 Rb (2 at 3.56 and 2 at 3.59 Å)", "Cl2": "2 Mn at 2.50 and 2.51 Å (179° apart) and 4 Rb (2 at 3.56, 1 at 3.61 and 1 at 3.63 Å)"}, "shortest_distances_of_other_pairs_Å": {"Mn–Mn": 3.15}, "lowest_mixture_of_other_formulas": [{"formula": "Rb4Mn3Cl10", "space_group": "I4/mmm", "share_of_atoms": 0.85, "formation_energy_eV_per_atom": -1.975, "structure_is_from": "Alexandria"}, {"formula": "MnCl2", "space_group": "R-3m", "share_of_atoms": 0.15, "formation_energy_eV_per_atom": -1.635, "structure_is_from": "the Materials Project"}], "energy_above_that_mixture_meV_per_atom": -9}, "measured": ["Measured: density 3.107 g/cm³ (hexagonal, hexagonal BaTiO3 type, X-ray density).", "Measured: density 3.09 g/cm³ (hexagonal, hexagonal BaTiO3 type, pycnometry).", "Measured: formation enthalpy -224.7 kcal/mol, or -1.949 eV/atom (hexagonal, hexagonal BaTiO3 type, 298 K, solution calorimetry).", "Measured: formation enthalpy -224.7 kcal/mol (hexagonal, hexagonal BaTiO3 type, 298 K, solution calorimetry)."], "structure": {"cell": {"a": 7.115, "c": 17.742}, "sites": [["Rb", "2b", 0, 0, 0.25], ["Rb", "4f", "1/3", "2/3", 0.086], ["Mn", "2a", 0, 0, 0], ["Mn", "4f", "1/3", "2/3", 0.6614], ["Cl", "6h", 0.5042, 0.0084, 0.25], ["Cl", "12k", 0.1659, 0.3318, 0.5821]], "relaxed_in": "r²SCAN+U+rVV10 (U = 1.7 eV on Mn)", "before_relaxation": {"source": "a calculated one from the Materials Project", "space_group": "P6_3/mmc", "cell": {"a": 7.156, "c": 17.8}, "sites": [["Rb", "2b", 0, 0, 0.25], ["Rb", "4f", "1/3", "2/3", 0.0845], ["Mn", "2a", 0, 0, 0], ["Mn", "4f", "1/3", "2/3", 0.6612], ["Cl", "6h", 0.5063, 0.0126, 0.25], ["Cl", "12k", 0.166, 0.332, 0.5819]]}}, "notes_on_the_results": {"notes": ["Through its 6 Cl, Mn1 shares corners with 6 Mn (Mn–Cl–Mn 179°). Through its 6 Cl, Mn2 shares a face with 1 Mn, and corners with 3 Mn (Mn–Cl–Mn 179°). That count leaves out Rb.", "Another structure of this formula, one built by analogy with a form of CsMnCl₃, in space group R-3m, lies 4 meV per atom above the crystal, which counts as a tie, and has nearly the same volume.", "Occupations of the d shells' natural orbitals, out of 1 for each spin, with U = 1.7 eV on Mn: Mn1, majority 1.00 × 3, 0.99 × 2 and minority 0.10 × 2, 0.03 × 3; Mn2, majority 1.00 × 3, 0.99 × 2 and minority 0.10 × 2, 0.03 × 3.", "The band gap is direct, at A. The conduction bands are as low at Γ, to within 0.01 eV."]}, "run_times": {"relaxation_and_ground_state": ["r²SCAN+U+rVV10 single point, 19 runs (spin-polarised): from 9 s (30 atoms, 32 k-points, light settings) to 31 s (60 atoms, 16 k-points, light settings) on 16 vCPUs (AMD EPYC), summing to 5.7 min.", "r²SCAN+U+rVV10 relaxation (30 atoms, 32 k-points, spin-polarised, 5 steps): 27 s on 16 vCPUs (AMD EPYC).", "r²SCAN+U+rVV10 single point with band energies, 2 runs (30 atoms, 81 k-points, spin-polarised): 48 s (bands at 33 k-points) and 60 s (bands at 40 k-points) on 16 vCPUs (AMD EPYC).", "Together these used 2.1 vCPU-hours."]}}